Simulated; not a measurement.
{"formula": "LaAuSb", "space_group": "P6_3/mmc", "property": "orbital make-up of the electronic states", "method": {"name": "r²SCAN+rVV10, with Löwdin's projections of the states", "program": "our DFT code", "known_error": "In our tests on 61 crystals, our DFT code and VASP agreed within 0.05 eV on a centre and 1 point on a share nine times in ten, but another choice of orbitals often changes a share by 10 to 60% of itself, and typically moves a centre by 0.1 eV, or by 0.3 for an early metal's d and 0.7 for a metal's p."}, "notes": ["Our DFT code projects the states on free atoms' orbitals, made orthogonal by Löwdin's method, and our own script averages over energy, so counts and shares are approximate.", "A shell's centre is the mean energy of the middle 80% of its filled states, over all its element's atoms, and its marks are the means around their 10% and 90% points. Its count includes its share of the bonds, so a formally empty shell has one too.", "Energies are from the Fermi level, and states are counted down to −12 eV, or −17 for La 5d, Sb 5s and Sb 5p. A shell may have gaps between its marks, so its centre is a mean and needn't be a level. Weight in a distant band can pull a mark far out, and the centre too.", "Densities of states are of both spins, and are converged to about 5%, except beside narrow peaks and in dips. Those at the Fermi level are averaged over about 0.1 eV, so beside a steep edge they take in its tail.", "The rest of the states lies in shells that aren't named, such as most elements' outer s, or in no orbital, as between the atoms. Most metals' empty p shells aren't projected on, so their neighbours' counts and shares take in part of that weight.", "The d shell of La is wide enough to take in part of the neighbours' states, so its weight in the filled states and at the Fermi level can be too high.", "The f shell of La is empty in the free atom, so its count is mixed in from other states, and its weight in the filled states and at the Fermi level depends much on the projection.", "These states are calculated without spin–orbit coupling, which would split Au 5d and Sb 5p."], "values": {"filled_shells": {"La 5d": {"electrons_per_atom": 2.2, "centre_eV": -2.91, "lower_mark_eV": null, "upper_mark_eV": -0.7}, "La 4f": {"electrons_per_atom": 0.2, "centre_eV": -2.39, "lower_mark_eV": -5.7, "upper_mark_eV": -0.6}, "Au 5d": {"electrons_per_atom": 9.6, "centre_eV": -5.18, "lower_mark_eV": -5.9, "upper_mark_eV": -3.7}, "Sb 5s": {"electrons_per_atom": 1.6, "centre_eV": -9.96, "lower_mark_eV": -10.5, "upper_mark_eV": -5.8}, "Sb 5p": {"electrons_per_atom": 3.7, "centre_eV": -3.09, "lower_mark_eV": -5.9, "upper_mark_eV": -1.4}}, "states_at_the_fermi_level_per_eV_per_atom": 0.036, "mean_states_per_eV_per_atom_in_ranges_from_the_fermi_level": {"−1.5 to 0 eV": 0.31, "−0.3 to 0 eV": 0.059, "0 to 0.3 eV": 0.049, "0 to 1.5 eV": 0.94}, "shares_at_the_fermi_level_percent": {"La 5d": 43, "Sb 5p": 14, "La 4f": 12, "Sb 5s": 7, "Au 5d": 4, "the rest": 21}, "states_at_the_fermi_level_per_eV_per_atom_of_its_element": {"La 5d": 0.046, "La 4f": 0.013, "Au 5d": 0.004, "Sb 5s": 0.008, "Sb 5p": 0.015}}, "structure": {"cell": {"a": 4.662, "c": 16.991}, "sites": [["La", "2a", 0, 0, 0], ["La", "2b", 0, 0, 0.25], ["Au", "4f", "1/3", "2/3", 0.1611], ["Sb", "4f", "1/3", "2/3", 0.6115]], "relaxed_in": "r²SCAN+rVV10", "starting_structure": "a measured one from the Crystallography Open Database"}, "ground_state": {"method": "r²SCAN+rVV10", "program": "our DFT code", "energy_above_hull_meV_per_atom": 4, "magnetic_order": "none"}, "notes_on_the_results": {"notes": ["Part of La 5d lies far down, among the s bands, which pull its lower mark down to −7.6 eV, so that isn't given as a value.", "Within 1.5 eV of the Fermi level the density of states, per eV and atom and averaged over about 0.1 eV, is highest (4.20) at the upper end of that range. Within 1.5 eV of the Fermi level it is lowest (0.024) at +0.05 eV."]}, "run_times": {"this_property": ["Our DFT code, r²SCAN+rVV10 single point with density of states (12 atoms, 243 k-points, 1,024-point k-mesh for the density of states): 23 s on 16 vCPUs (AMD EPYC)."]}}